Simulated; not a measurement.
{"title": "Y dissolved in Ni₃Si", "series": ["Guests in Ni₃Si, on the Ni site", "Guests in Ni₃Si, on the Si site", "Y in silicides, on a metal's site", "Y in silicides, on a non-metal's site"], "method": "Plane-wave PAW DFT in our DFT code, in a neutral periodic cell of the ideal crystal, of fixed size, at 0 K, with no zero-point energy or spin–orbit coupling. The learned potential PET-MAD-S 1.6 proposed starting structures, and gives none of the values. r²SCAN relaxed them with quicker settings: a 2×2×2 k-mesh, a smearing of 0.2 eV, coarser grids, larger cores for a host's late metals, and plane waves that fade out around 390 eV. r²SCAN's energies are single points at those structures, on a 7×7×7 mesh (interpolated from a coarser one) with that cutoff at 510 eV and a search for lower electronic and magnetic states, and are extrapolated from a smearing of 0.1 eV to none. PBEsol, RPBE and optB86b-vdW gave single points on the coarse mesh, with spin only where r²SCAN has moments and with those structures stretched to each one's own lattice, and take r²SCAN's correction for the mesh.", "definitions": "A solution energy is that of putting one guest atom in the crystal, and is positive where that costs energy. The guest comes from hexagonal close-packed Y. A removed host atom goes to a reservoir at either of two limits. Each is where the host meets that pure element (face-centred cubic Ni; diamond-cubic Si) or, if that comes first, where the other element's vacancies cost nothing. Each method has its own limits, which are named as in r²SCAN. These are outer bounds, which ignore antisites, the host's other compounds and any that the guest would form. A relaxation volume is by how much the defect would swell a free crystal, from the cell's pressure. The strain energy is roughly what that swelling would take off the solution energy, and hasn't been taken off. A route's highest saddle includes the making of any vacancy, and so is its activation energy in equilibrium, along its easiest direction. Routes and sites that aren't listed aren't compared, and may be lower.", "known_errors": "These solution energies haven't been checked against measurements. In compounds, activation energies were on average 51% off the measured ones, and 9 of 10 were too high. That misses our mark for the values. In tests, a final mesh 1.6 times as dense moved 9 solution energies by 0.03 eV on average (0.9% of their size, and 0.06 eV at most). Cells of twice the size moved 15 solution energies by 0.05 eV on average (1.4% of their size, and 0.19 eV at most). VASP in our DFT code's place moved 9 solution energies by 0.01 eV on average (0.3% of their size, and 0.03 eV at most).", "host": {"name": "Ni₃Si", "structure": "Cu₃Au type", "space_group": "Pm-3m (221)", "r²SCAN lattice constants, Å": [3.464, 3.464, 3.464], "r²SCAN bulk modulus, GPa": 240, "supercell": "108 sites, at least 10.39 Å from their images", "formation energy, eV per atom": {"r²SCAN": -0.43, "PBEsol": -0.53, "RPBE": -0.43, "optB86b-vdW": -0.45}, "r²SCAN mean Bader charges, e": {"Ni": -0.16, "Si": 0.47}, "r²SCAN chemical potentials, in eV from the pure elements'": {"Ni-rich": {"Ni": 0.0, "Si": -1.74}, "Si-rich": {"Ni": -0.58, "Si": 0.0}}}, "sites": {"on the Ni site": {"solution energy, eV": {"against pure Ni": {"r²SCAN": 2.5, "PBEsol": 2.34, "RPBE": 1.96, "optB86b-vdW": 1.94}, "Ni-rich": {"r²SCAN": 2.5, "PBEsol": 2.34, "RPBE": 1.96, "optB86b-vdW": 1.94}, "Si-rich": {"r²SCAN": 1.92, "PBEsol": 1.63, "RPBE": 1.39, "optB86b-vdW": 1.34}}, "agreement": "r²SCAN, PBEsol, RPBE and optB86b-vdW put its value against pure Ni from 1.94 to 2.50 eV, a spread of 22% of r²SCAN's value.", "in r²SCAN": {"guest's nearest atoms' distances, Å": {"Ni": [2.58, 2.58, 2.58, 2.58, 2.58, 2.58, 2.58, 2.58, 3.35, 3.35, 3.35, 3.35], "Si": [2.73, 2.73, 2.73, 2.73]}, "guest's Bader charge, e": 1.43, "guest's Bader volume, Å³": 11.7, "guest's moment, μB": 0.0, "relaxation volume, Å³": 18.3, "those distances in the perfect crystal, Å": {"Si": [2.45, 2.45, 2.45, 2.45], "Ni": [2.45, 2.45, 2.45, 2.45, 2.45, 2.45, 2.45, 2.45]}, "guest's distance from the site, Å": 0.0, "largest move of a host atom, Å": 0.29, "strain energy of the fixed cell, eV": 0.22, "atoms around the guest (x y z from it, Å)": "Ni -1.79 0.00 -1.86; Ni -1.79 0.00 1.86; Ni 0.00 1.79 -1.86; Ni 0.00 -1.79 -1.86; Ni 0.00 -1.79 1.86; Ni 1.79 0.00 -1.86; Ni 0.00 1.79 1.86; Ni 1.79 0.00 1.86; Si -1.93 -1.93 0.00; Si -1.93 1.93 0.00; Si 1.93 1.93 0.00; Si 1.93 -1.93 0.00; Ni 0.00 -3.35 0.00; Ni -3.35 0.00 0.00; Ni 3.35 0.00 0.00; Ni 0.00 3.35 0.00"}}, "on the Si site": {"solution energy, eV": {"against pure Si": {"r²SCAN": 2.23, "PBEsol": 2.28, "RPBE": 1.87, "optB86b-vdW": 1.77}, "Ni-rich": {"r²SCAN": 0.49, "PBEsol": 0.16, "RPBE": 0.17, "optB86b-vdW": -0.04}, "Si-rich": {"r²SCAN": 2.23, "PBEsol": 2.28, "RPBE": 1.87, "optB86b-vdW": 1.77}}, "agreement": "r²SCAN, PBEsol, RPBE and optB86b-vdW put its value against pure Si from 1.77 to 2.28 eV, a spread of 23% of r²SCAN's value.", "in r²SCAN": {"guest's nearest atoms' distances, Å": {"Ni": [2.59, 2.59, 2.59, 2.59, 2.59, 2.59, 2.59, 2.59, 2.59, 2.59, 2.59, 2.59]}, "guest's Bader charge, e": 1.44, "guest's Bader volume, Å³": 11.6, "guest's moment, μB": -0.02, "relaxation volume, Å³": 13.4, "those distances in the perfect crystal, Å": {"Ni": [2.45, 2.45, 2.45, 2.45, 2.45, 2.45, 2.45, 2.45, 2.45, 2.45, 2.45, 2.45]}, "guest's distance from the site, Å": 0.0, "largest move of a host atom, Å": 0.14, "strain energy of the fixed cell, eV": 0.12, "atoms around the guest (x y z from it, Å)": "Ni -1.83 0.00 1.83; Ni -1.83 -1.83 0.00; Ni 0.00 -1.83 1.83; Ni -1.83 0.00 -1.83; Ni -1.83 1.83 0.00; Ni 0.00 1.83 1.83; Ni 0.00 -1.83 -1.83; Ni 1.83 0.00 1.83; Ni 1.83 -1.83 0.00; Ni 1.83 1.83 0.00; Ni 0.00 1.83 -1.83; Ni 1.83 0.00 -1.83; Si 0.00 -3.42 0.00; Si -3.42 0.00 0.00; Si 0.00 0.00 3.42; Si 0.00 3.42 0.00; Si 3.42 0.00 0.00; Si 0.00 0.00 -3.42"}}}, "compared": {"Ni-rich": {"lowest of these sites": {"r²SCAN": "Si site", "PBEsol": "Si site", "RPBE": "Si site", "optB86b-vdW": "Si site"}, "each route's highest saddle over the guest on its lowest site, eV": {"by Ni vacancies": {"r²SCAN": 4.2, "PBEsol": 4.47, "RPBE": 3.73, "optB86b-vdW": 4.07}}}, "Si-rich": {"lowest of these sites": {"r²SCAN": "Ni site", "PBEsol": "Ni site", "RPBE": "Ni site", "optB86b-vdW": "Ni site"}, "each route's highest saddle over the guest on its lowest site, or in a pair with a vacancy where that lies lower, eV": {"by Ni vacancies": {"r²SCAN": 2.16, "PBEsol": 2.04, "RPBE": 1.83, "optB86b-vdW": 1.89}}, "such a pair's depth under the lowest site, with its vacancy paid for and with no clusters, eV": {"on Ni sites": {"r²SCAN": 0.55, "PBEsol": 0.45, "RPBE": 0.46, "optB86b-vdW": 0.41}}}}, "run_times": ["r²SCAN relaxation of the perfect supercell, in our DFT code (108 atoms): 38 s on 16 vCPUs (AMD EPYC).", "r²SCAN single points at the full cutoff, on the fine mesh with a search for lower electronic states, and on the coarse mesh, in our DFT code, 3 runs (108 atoms): 41 to 80 s each on one H100.", "single points in PBEsol, RPBE, optB86b-vdW, in our DFT code, 3 runs (108 atoms): 10 to 28 s each on one H100.", "relaxations of a reference crystal or molecule in each functional, in our DFT code, 8 runs (1 to 8 atoms): 6 to 20 s each on 8 vCPUs (AMD EPYC).", "a search for single sites' forms with the learned potential PET-MAD-S 1.6, which only proposes structures, 2 runs (108 atoms): 60 to 79 s each on 4 vCPUs (AMD EPYC).", "r²SCAN relaxations of one site, in our DFT code, 2 runs (108 atoms): 61 to 73 s each on 8 vCPUs (AMD EPYC 9755)."]}